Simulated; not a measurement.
{"formula": "NbCoGe", "space_group": "F-43m", "property": "large polarons", "method": {"name": "r²SCAN, by Fröhlich's model and Feynman's solution of it, from the band masses, the Born charges and the vibrations at Γ", "program": "dft", "known_error": "In our tests on six simple semiconductors and halides, the electrons' coupling lay within 20% of the value that follows from measurements in five (listed by Devreese, arXiv:cond-mat/0004497) and was half of it in CuCl (whose measured phonon we took from memory), and holes, edges of d or f bands and compounds of Pb, Bi or Po weren't tested."}, "notes": ["Masses are in electron masses, at the polar phonons' energy from each band edge, and α is the Fröhlich coupling. The model leaves out short-range forces, which can trap a carrier whatever its α.", "The remaining notes are on the crystal's structure and ground state.", "In an intermetallic compound, boride, carbide or silicide of a transition metal, the gap in r²SCAN can be too wide as well as too narrow."], "caution": "Some of these results are doubtful; see the notes after them.", "values": {"electron_frohlich_coupling": 0.296, "electron_polaron_binding_meV": 13, "electron_polaron_mass_m_e": 1.3, "hole_frohlich_coupling": null, "hole_polaron_binding_meV": null, "hole_polaron_mass_m_e": null, "mean_longitudinal_polar_phonon_meV": 43}, "structure": {"cell": {"a": 5.67}, "sites": [["Nb", "4a", 0, 0, 0], ["Co", "4c", 0.25, 0.25, 0.25], ["Ge", "4b", 0.5, 0.5, 0.5]], "relaxed_in": "r²SCAN", "starting_structure": "a calculated one from the Alexandria database"}, "ground_state": {"method": "r²SCAN", "program": "dft", "energy_above_hull_meV_per_atom": 0, "magnetic_order": "none"}, "notes_on_the_results": {"notes": ["ε∞ is 20.47 and ε₀ is 31.9, and 1/ε∞ − 1/ε₀, as a mean over directions, is 0.0175. The longitudinal polar modes that screen most lie at about 43 meV.", "Electrons, at X: the conductivity mass is 1.2, and α uses ⟨√m⟩² = 0.92, over 2 bands. Summed over the polar modes, α is 0.30, and with a mean phonon of 43 meV the length √(ħ/2mω) is 9.8 Å. The polaron is bound by 12.9 meV, and its mass is 1.3. By direction and band, the masses run from about 0.19 to 2.3 or more, so one mass stands for them only roughly.", "Holes, at L: the conductivity mass is 1.3, and α uses ⟨√m⟩² = 1.3, over 2 bands. Summed over the polar modes, α is 0.35, and with a mean phonon of 43 meV the length √(ħ/2mω) is 8.4 Å. The polaron is bound by 15.1 meV, and its mass is 1.4. None of these numbers for the holes counts as a value, since in r²SCAN another valley at W, or a flat stretch of the band, lies within 0.05 eV of their edge, and the model leaves that out.", "With so narrow a calculated gap, ε∞ and a light band's mass can be far off, and the polarons' values with them."]}, "run_times": {"this_property": ["r²SCAN DFPT Γ-point phonons, permittivity and Born charges with their ground state (3 atoms, 7×7×7 k-mesh, further k-points of its own for the field's response): 23 s on 4 vCPUs (Intel Xeon).", "r²SCAN single point with band energies, 4 runs (3 atoms, 6×6×6 k-mesh): from 4 s (bands at 3 k-points) to 5 s (bands at 9 k-points) on 4 vCPUs (Intel Xeon), summing to 19 s.", "Together these used 2.8 vCPU-minutes."]}}